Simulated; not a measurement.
{"material": "amorphous SiO₂/largely crystalline HfO₂ with an oxide layer of 50% Li and 50% Ta", "family": "dipole layers between amorphous silica and largely crystalline hafnia", "design": {"dopant": "Li", "codopant": "Ta", "share": 50}, "added_cations_1e14_per_cm2": {"Li": 3.63, "Ta": 3.63}, "method": "Learned potentials made this structure. NEP89 quenched the two films, and PET-MAD relaxed them, and then, with every mass set to 25 u, melted the middle of the stack at 5000 K, held it at 3200 K for 4.5 ps, cooled it to 1400 K in 9 ps and then to 100 K, and relaxed it. r²SCAN at 500 eV (PAW, Γ point, dipole correction) then relaxed it for up to 12 steps, towards 0.12 eV/Å. Atoms tagged 0 stayed where the potentials put them, and those tagged 2 moved as one body. The undoped stacks' and crystalline oxides' values were calculated beforehand in the DFT code, with the same PAW files. A threshold shift is the vacuum step of a blank, which is the same stack with a layer of HfO₂, less this stack's.", "check_against_measurements": "This method missed its check: for six elements, differences between mean shifts were 0.32 V off, where 0.25 was allowed and predicting no change gives 0.44. That supports a large change's direction, and not its size. The other quantities are unchecked. No measured shift was compared for Li.", "limits": "There is no silicon channel, gate metal or fixed charge, and the layer was put at the interface by hand. The potentials have no explicit long-range electrostatics. PET-MAD's energies favour large dipoles more than r²SCAN's do, so it probably exaggerates differences between layers. The slab's free faces can set its gap. The melt's height is fixed by an assumed volume for each oxide, which the added thickness mostly repeats.", "note": "This is one small glass. Its step scatters from glass to glass by 0.6 to 1.2 V, depending on the layer, so only the mean of many is a prediction. A state's shares are as the DFT code divides it among the atoms, and another division would give other shares.", "zero_of_the_shifts": "The blank only adds HfO₂ to HfO₂, which should shift nothing, yet its vacuum step lies 0.26 ± 0.05 V from that of the stack with no layer, for an unknown cause. So the zero of these shifts is unsure by about that much, and those from the blank were mostly more negative than the measured ones.", "threshold_shift_of_all_cells_V": {"mean": -0.584, "standard_error": 0.069, "cells": 128, "mean_from_the_stack_with_no_layer": -0.319}, "r2SCAN": {"vacuum_step_hafnia_less_silica_eV": -1.463, "slab_gap_eV": 3.868, "highest_filled_state_shares": {"Si": 0.04, "O": 0.92, "Hf": 0.0, "Ta": 0.0, "Li": 0.03}, "lowest_empty_state_shares": {"Si": 0.01, "O": 0.36, "Hf": 0.13, "Ta": 0.49, "Li": 0.0}, "threshold_shift_V": 0.059, "largest_force_left_eV_per_angstrom": 0.088, "dopants": {"Li": {"effective_coordination_number": 3.54, "oxygen_bond_angstrom": 2.007, "share_of_its_oxygens_on_Si": 0.42, "share_of_its_oxygens_on_Hf": 0.58}, "Ta": {"effective_coordination_number": 4.72, "oxygen_bond_angstrom": 1.908, "share_of_its_oxygens_on_Si": 0.31, "share_of_its_oxygens_on_Hf": 0.5}}, "Si_O_Si_bridges": 43, "oxygens_on_one_Si": 10, "O_O_bonds": 0}, "structure_from_the_learned_potentials": {"cell_angstrom": [10.5, 10.5, 29.0], "elements": "Si O Si O O Si Si O Si O O O O Si O Si O O O O Si O Si O O Si Si Si O O O O Si O O Si O O O Si O O O Si O Si O O O O O O O Si Si O O O O O O O Si Si Si O Si O O Si O O O Hf O O O Hf Hf O Hf O O O O O O O O O O Hf O O O Hf O O O Hf O O O O O Hf O O O Hf O Hf O Hf Hf O Hf O O O O O Hf Hf O Hf Hf O O O Hf O Hf Hf O O Hf O O O Hf O Hf Hf O Ta Li O O Li Ta O O Ta O O O O Li Ta O O O Li", "tags": "00001100011011111111101000011110101011010100110101001100111000000000110012211121221212212221111111212211222122122122121112221111221221122122211111111111111111111111", "positions_angstrom": [[4.75, 7.036, 8.842], [2.42, 5.132, 6.096], [0.911, 1.338, 6.36], [9.968, 1.146, 5.592], [8.327, 0.703, 12.198], [7.384, 5.717, 9.538], [4.015, 5.354, 6.473], [6.361, 6.863, 9.052], [9.177, 10.267, 6.024], [10.005, 7.704, 9.644], [6.726, 2.739, 12.269], [8.077, 5.046, 8.194], [2.49, 0.965, 13.909], [4.259, 0.827, 11.215], [6.704, 4.557, 10.487], [9.614, 10.486, 11.547], [2.99, 4.627, 10.574], [9.309, 8.891, 11.747], [4.511, 0.863, 9.57], [1.861, 8.834, 9.875], [1.769, 4.796, 9.573], [4.184, 5.686, 8.082], [3.027, 8.559, 10.963], [8.884, 2.545, 8.306], [4.571, 6.675, 5.685], [6.017, 2.934, 6.448], [1.333, 4.062, 6.689], [6.965, 1.286, 11.602], [0.432, 0.401, 12.377], [8.935, 4.087, 11.98], [2.652, 7.767, 12.302], [9.097, 10.41, 7.664], [10.392, 4.766, 11.875], [2.568, 8.235, 5.704], [3.388, 10.016, 11.464], [8.727, 3.839, 7.333], [3.787, 9.341, 14.579], [7.038, 1.316, 9.956], [7.56, 3.459, 6.244], [9.436, 7.415, 11.109], [10.188, 4.301, 6.696], [6.894, 5.166, 13.206], [1.618, 2.688, 5.854], [0.97, 7.788, 9.057], [1.678, 6.349, 9.111], [0.908, 0.646, 13.894], [4.386, 8.223, 7.781], [0.146, 1.802, 14.668], [6.209, 0.022, 7.7], [9.805, 0.574, 10.05], [0.701, 8.116, 7.522], [10.209, 9.089, 5.504], [0.38, 4.43, 10.359], [3.633, 0.418, 14.923], [6.171, 10.5, 6.07], [0.667, 1.459, 7.96], [8.154, 6.526, 10.721], [0.53, 9.768, 14.728], [4.122, 7.512, 10.266], [5.818, 1.536, 5.609], [7.659, 10.104, 5.494], [1.819, 3.884, 8.211], [4.148, 8.184, 6.158], [5.887, 1.155, 8.81], [1.2, 8.951, 6.218], [4.926, 4.071, 6.056], [9.696, 1.158, 8.55], [5.078, 9.391, 5.569], [10.308, 6.416, 12.057], [7.328, 4.213, 12.0], [1.77, 10.483, 6.23], [5.759, 2.565, 8.019], [6.366, 7.623, 19.906], [4.195, 2.357, 23.081], [0.195, 9.36, 21.493], [4.272, 0.523, 19.724], [1.252, 5.892, 17.842], [5.491, 9.365, 19.384], [6.861, 7.606, 21.978], [10.144, 4.653, 15.481], [4.197, 5.855, 23.08], [3.052, 0.607, 23.503], [5.874, 4.3, 15.555], [5.494, 7.605, 23.451], [7.93, 2.299, 15.281], [0.197, 5.859, 21.493], [5.445, 9.359, 21.495], [2.513, 4.129, 15.952], [0.242, 4.106, 23.448], [7.971, 2.356, 21.69], [7.973, 5.857, 21.688], [9.882, 2.869, 16.081], [3.084, 5.648, 13.599], [9.379, 0.57, 19.65], [3.615, 2.567, 18.43], [2.456, 4.213, 17.942], [4.532, 6.724, 15.604], [1.406, 0.474, 19.716], [8.301, 4.107, 23.501], [5.746, 5.786, 19.242], [5.442, 2.358, 21.494], [3.053, 7.608, 23.502], [8.864, 2.288, 17.776], [1.28, 7.672, 19.915], [0.192, 2.356, 21.49], [9.446, 2.356, 23.078], [3.05, 4.107, 23.506], [6.785, 9.363, 17.776], [5.492, 4.106, 23.45], [9.449, 9.356, 23.081], [6.723, 0.641, 19.79], [9.446, 5.856, 23.078], [0.245, 0.608, 23.45], [8.006, 7.753, 17.304], [1.61, 4.107, 21.977], [2.723, 9.358, 21.691], [2.861, 0.22, 18.338], [5.445, 5.856, 21.493], [1.369, 9.194, 17.695], [9.359, 4.325, 19.42], [6.357, 3.974, 19.797], [8.303, 0.609, 23.505], [4.197, 9.357, 23.08], [6.86, 0.607, 21.98], [5.296, 7.2, 13.272], [0.028, 9.312, 19.339], [1.464, 5.173, 14.749], [6.219, 1.843, 17.492], [2.72, 2.358, 21.692], [2.724, 5.856, 21.691], [5.309, 2.249, 19.373], [5.493, 0.608, 23.452], [1.609, 0.606, 21.976], [0.038, 5.934, 19.392], [1.404, 4.073, 19.836], [7.972, 9.357, 21.697], [1.612, 7.607, 21.977], [3.938, 5.524, 18.581], [8.303, 7.604, 23.504], [0.244, 7.608, 23.449], [6.859, 4.107, 21.977], [0.826, 2.761, 17.617], [8.047, 0.54, 18.18], [10.293, 2.611, 19.366], [5.673, 0.404, 11.942], [0.616, 8.51, 16.084], [2.699, 7.266, 18.525], [9.704, 7.408, 16.177], [3.836, 8.91, 18.461], [2.622, 3.528, 12.199], [6.111, 6.142, 14.702], [6.966, 6.153, 17.764], [9.36, 9.665, 17.446], [6.189, 2.494, 15.708], [5.01, 1.326, 14.783], [0.928, 4.233, 12.979], [3.13, 0.591, 16.432], [3.737, 2.244, 11.605], [3.493, 5.998, 11.715], [3.602, 7.478, 14.066], [9.317, 7.556, 18.987], [1.779, 7.271, 15.221], [7.304, 7.32, 15.383], [4.295, 3.392, 10.21]]}, "structure_after_r2SCAN": {"cell_angstrom": [10.5, 10.5, 29.0], "elements": "Si O Si O O Si Si O Si O O O O Si O Si O O O O Si O Si O O Si Si Si O O O O Si O O Si O O O Si O O O Si O Si O O O O O O O Si Si O O O O O O O Si Si Si O Si O O Si O O O Hf O O O Hf Hf O Hf O O O O O O O O O O Hf O O O Hf O O O Hf O O O O O Hf O O O Hf O Hf O Hf Hf O Hf O O O O O Hf Hf O Hf Hf O O O Hf O Hf Hf O O Hf O O O Hf O Hf Hf O Ta Li O O Li Ta O O Ta O O O O Li Ta O O O Li", "tags": "00001100011011111111101000011110101011010100110101001100111000000000110012211121221212212221111111212211222122122122121112221111221221122122211111111111111111111111", "positions_angstrom": [[4.75, 7.036, 8.842], [2.42, 5.132, 6.096], [0.911, 1.338, 6.36], [9.968, 1.146, 5.592], [8.327, 0.634, 12.183], [7.343, 5.679, 9.522], [4.015, 5.354, 6.473], [6.361, 6.863, 9.052], [9.177, 10.267, 6.024], [10.012, 7.62, 9.647], [6.678, 2.648, 12.209], [8.077, 5.046, 8.194], [2.435, 0.591, 13.896], [4.241, 0.773, 11.262], [6.608, 4.529, 10.446], [9.579, 10.39, 11.496], [3.029, 4.581, 10.561], [9.22, 8.81, 11.7], [4.512, 0.938, 9.615], [1.841, 8.819, 9.909], [1.804, 4.8, 9.571], [4.184, 5.686, 8.082], [3.003, 8.48, 10.993], [8.884, 2.545, 8.306], [4.571, 6.675, 5.685], [6.017, 2.934, 6.448], [1.333, 4.062, 6.689], [6.967, 1.198, 11.568], [0.435, 0.196, 12.297], [8.873, 3.969, 11.749], [2.597, 7.636, 12.294], [9.097, 10.41, 7.664], [10.32, 4.674, 11.84], [2.568, 8.235, 5.704], [3.422, 9.922, 11.476], [8.727, 3.839, 7.333], [3.759, 8.962, 14.58], [7.064, 1.247, 9.93], [7.56, 3.459, 6.244], [9.404, 7.33, 11.096], [10.188, 4.301, 6.696], [6.942, 5.008, 13.184], [1.618, 2.688, 5.854], [0.97, 7.788, 9.057], [1.708, 6.355, 9.108], [0.851, 0.347, 13.837], [4.386, 8.223, 7.781], [0.096, 1.514, 14.594], [6.209, 0.022, 7.7], [9.793, 0.537, 10.032], [0.701, 8.116, 7.522], [10.209, 9.089, 5.504], [0.426, 4.418, 10.358], [3.558, 0.024, 14.905], [6.171, 10.5, 6.07], [0.667, 1.459, 7.96], [8.12, 6.457, 10.707], [0.384, 9.467, 14.62], [4.116, 7.475, 10.27], [5.818, 1.536, 5.609], [7.659, 10.104, 5.494], [1.819, 3.884, 8.211], [4.148, 8.184, 6.158], [5.887, 1.155, 8.81], [1.2, 8.951, 6.218], [4.926, 4.071, 6.056], [9.696, 1.158, 8.55], [5.078, 9.391, 5.569], [10.229, 6.319, 12.073], [7.284, 4.111, 11.909], [1.77, 10.483, 6.23], [5.759, 2.565, 8.019], [6.208, 7.103, 19.815], [4.023, 1.834, 22.995], [0.023, 8.838, 21.407], [4.138, 0.017, 19.638], [1.086, 5.366, 17.733], [5.346, 8.855, 19.292], [6.689, 7.084, 21.893], [9.911, 4.246, 15.546], [4.026, 5.332, 22.994], [2.88, 0.084, 23.417], [5.76, 3.914, 15.428], [5.322, 7.082, 23.365], [7.816, 1.841, 15.223], [0.025, 5.336, 21.407], [5.274, 8.836, 21.409], [2.324, 3.73, 15.861], [0.07, 3.584, 23.362], [7.799, 1.834, 21.604], [7.802, 5.334, 21.602], [9.724, 2.435, 16.035], [2.767, 5.369, 13.573], [9.214, 0.005, 19.537], [3.458, 2.076, 18.39], [2.312, 3.703, 17.849], [4.35, 6.348, 15.576], [1.253, -0.023, 19.664], [8.13, 3.584, 23.415], [5.603, 5.277, 19.138], [5.271, 1.835, 21.408], [2.882, 7.085, 23.416], [8.728, 1.794, 17.727], [1.135, 7.155, 19.826], [0.02, 1.833, 21.404], [9.275, 1.833, 22.992], [2.879, 3.585, 23.42], [6.676, 8.855, 17.714], [5.321, 3.583, 23.364], [9.278, 8.833, 22.995], [6.581, 0.14, 19.687], [9.274, 5.333, 22.992], [0.073, 0.085, 23.364], [7.853, 7.251, 17.167], [1.438, 3.584, 21.891], [2.552, 8.835, 21.605], [2.714, -0.268, 18.281], [5.274, 5.334, 21.407], [1.215, 8.742, 17.634], [9.21, 3.824, 19.342], [6.2, 3.475, 19.715], [8.132, 0.086, 23.419], [4.025, 8.834, 22.994], [6.688, 0.084, 21.894], [5.023, 6.695, 13.192], [-0.105, 8.788, 19.281], [1.198, 4.904, 14.845], [6.094, 1.436, 17.412], [2.549, 1.835, 21.606], [2.552, 5.333, 21.605], [5.168, 1.751, 19.286], [5.322, 0.086, 23.366], [1.438, 0.083, 21.89], [-0.105, 5.422, 19.296], [1.248, 3.572, 19.748], [7.8, 8.834, 21.611], [1.44, 7.084, 21.891], [3.802, 5.02, 18.481], [8.131, 7.081, 23.419], [0.072, 7.085, 23.363], [6.688, 3.584, 21.891], [0.692, 2.251, 17.547], [7.9, 0.047, 18.072], [10.146, 2.107, 19.287], [5.682, 0.316, 11.917], [0.307, 8.251, 16.021], [2.544, 6.784, 18.33], [9.531, 6.962, 15.987], [3.701, 8.419, 18.357], [2.566, 3.541, 12.289], [5.935, 5.792, 14.646], [6.832, 5.645, 17.638], [9.252, 9.214, 17.218], [6.081, 2.106, 15.632], [4.929, 0.917, 14.738], [0.682, 4.052, 13.031], [3.025, 0.187, 16.404], [3.675, 2.156, 11.721], [3.696, 5.91, 11.69], [3.361, 7.123, 14.092], [9.201, 7.078, 18.848], [1.597, 7.003, 15.256], [7.058, 7.062, 15.299], [4.181, 3.211, 10.225]]}, "run_times": ["melt and quench of 2 cells with the learned potential PET-MAD, 64 runs (164 atoms): 1,994 to 6,087 s each on 4 vCPUs (AMD EPYC, Intel Xeon).", "r²SCAN relaxation, 128 runs (164 atoms): 133 to 857 s each on 16 vCPUs (AMD EPYC, Intel Xeon).", "HSE06 single point, 4 runs (164 atoms): 592 to 781 s each on 16 vCPUs (AMD EPYC, Intel Xeon)."]}